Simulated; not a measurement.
{"formula": "BaPd3Ge2", "space_group": "P6/mmm", "property": "relaxed structure and formation energy", "method": {"name": "r²SCAN", "program": "dft", "known_error": "On alloys and other crystals with few anions or none in our tests, it missed measured formation enthalpies by 0.05 eV per atom and volumes by 1.5% on average. Its competing phases and elements may have used any of our builds. Put on one zero, their energies agreed within 0.13 meV per atom in nine of ten, but about one magnetic run in fifty ended in another state."}, "notes": ["A learned potential took the relaxation's first steps, and DFT finished it. No distortion of lower symmetry was looked for, except any that an order of spins or orbitals brings, so the crystal may be unstable against one.", "The hull is built from a list of measured and predicted phases of these elements, in the same method. Most of those were relaxed by a learned potential and then loosely by DFT, which in a few left the potential's cell as it was.", "In our tests the cohesive energies of 22 transition metals missed by 0.4 eV per atom on average, and a compound carries its elements' errors in proportion.", "The states at the Fermi level are averaged over about 0.1 eV.", "The formation energy is relative to bcc Ba, fcc Pd (ferromagnetic in r²SCAN, unlike the real metal; the moments lower that metal by about 10 meV per Pd atom) and diamond Ge."], "values": {"formation_energy_eV_per_atom": -0.619, "energy_above_hull_meV_per_atom": 74, "cohesive_energy_eV_per_atom": 4.3, "band_gap_eV": 0.0, "states_at_fermi_level_per_eV_per_atom": 0.67, "unenhanced_sommerfeld_coefficient_mJ_per_K2_per_mol_of_atoms": 1.59, "density_g_per_cm3": 8.4, "volume_Å3_per_atom": 19.84, "magnetic_order": "none", "dimensions_of_bonding": 3, "is_polar": false, "nearest_neighbours_Å": {"Pd–Ge": 2.56, "Ba–Ge": 3.51}, "neighbours": {"Ba": "6 Ge at 3.51 Å, 12 Pd at 3.56 Å and 2 Ba at 3.73 Å", "Pd": "4 Ge at 2.56 Å, 4 Pd at 3.04 Å and 4 Ba at 3.56 Å", "Ge": "6 Pd at 2.56 Å, 3 Ge at 3.51 Å and 3 Ba at 3.51 Å"}, "lowest_mixture_of_other_formulas": [{"formula": "BaPd5Ge3", "space_group": "Cmcm", "share_of_atoms": 0.75, "formation_energy_eV_per_atom": -0.649, "structure_is_from": "Alexandria"}, {"formula": "BaPdGe", "space_group": "P2_13", "share_of_atoms": 0.25, "formation_energy_eV_per_atom": -0.822, "structure_is_by_analogy": true}], "energy_above_that_mixture_meV_per_atom": 74}, "structure": {"cell": {"a": 6.072, "c": 3.727}, "sites": [["Ba", "1a", 0, 0, 0], ["Pd", "3g", 0.5, 0, 0.5], ["Ge", "2c", "1/3", "2/3", 0]], "relaxed_in": "r²SCAN", "before_relaxation": {"source": "a calculated one from the Alexandria database", "space_group": "P6/mmm", "cell": {"a": 6.021, "c": 3.872}, "sites": [["Ba", "1a", 0, 0, 0], ["Pd", "3g", 0.5, 0, 0.5], ["Ge", "2c", "1/3", "2/3", 0]]}}, "notes_on_the_results": {"notes": ["Another structure of this formula, one from Alexandria in space group C2/m, lies 25 meV per atom below the crystal. That structure has a formation energy of −0.644 eV per atom and 20.4 Å³ per atom, and is listed with 18 atoms in its primitive cell. On its own mesh of k-points, that structure's gap is zero in r²SCAN.", "No lower state came from starting with parallel spins."]}, "run_times": {"relaxation_and_ground_state": ["The learned potential PET-MAD, first guess at the structure, which DFT may not use (6 atoms): 10 s on 4 vCPUs (AMD EPYC).", "r²SCAN single point, 5 runs (6 atoms): from 7 s (324 k-points, light settings) to 15 s (96 k-points, spin-polarised) on 4 vCPUs (Intel Xeon), summing to 58 s.", "r²SCAN relaxation, 2 runs (6 atoms, 6 steps): 19 s (490 k-points) and 26 s (832 k-points) on 4 vCPUs (Intel Xeon).", "r²SCAN single point with band energies (6 atoms, 539 k-points, bands at 180 k-points): 20 s on 4 vCPUs (Intel Xeon).", "Together these used 8.9 vCPU-minutes."]}}